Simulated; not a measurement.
{"formula": "C12H16N2O5S", "space_group": "P-1", "property": "Bader charges", "method": {"name": "r²SCAN+rVV10, with Bader's analysis of the density", "program": "our DFT code", "known_error": "In our tests on over 100 crystals, our DFT code's and VASP's mean charges of an element differed by 0.01 e in the median, and by about 0.3 e at most, in perchlorates, where our DFT code's match a calculation with all the electrons."}, "notes": ["Sites are numbered by element in the order of the structure's list, and are given only where an element's atoms differ by 0.05 e or more.", "A Bader charge is not an oxidation state: in a salt it's usually smaller, and in an alloy it also counts how the atoms share the space.", "Our own script averages the atoms' charges, and gives any maximum of the density on a bond between two like atoms of a non-metal or metalloid to those atoms.", "The remaining notes are on the crystal's structure and ground state.", "In a crystal of molecules, the gap in r²SCAN+rVV10 was typically 35 to 45% narrower than by G₀W₀ in our tests."], "values": {"mean_charges_e": {"C": 0.28, "H": 0.17, "O": -1.31, "N": -1.39, "S": 3.22}, "charges_of_unlike_sites_e": {"C1": -0.02, "C2": 0.0, "C3": 1.68, "C4": -0.02, "C5": 1.51, "C6": -0.21, "C7": 0.37, "C8": 0.03, "C9": -0.01, "C10": 0.0, "C11": 0.01, "C12": 0.02, "H1": 0.08, "H2": 0.1, "H3": 0.5, "H4": 0.51, "H5": 0.06, "H6": 0.66, "H7": 0.01, "H8": 0.04, "H9": 0.48, "H10": 0.03, "H11": 0.02, "H12": 0.09, "H13": 0.04, "H14": 0.1, "H15": 0.02, "H16": 0.03, "O1": -1.25, "O2": -1.27, "O3": -1.39, "O4": -1.24, "O5": -1.4, "N1": -1.32, "N2": -1.46}, "mean_basin_volumes_Å3": {"C": 9.0, "H": 5.6, "O": 17.4, "N": 15.2, "S": 5.6}}, "structure": {"cell": {"a": 7.909, "b": 9.192, "c": 10.525, "alpha": 113.65, "beta": 105.85, "gamma": 93.99}, "sites": [["C", "2i", 0.0644, 0.2858, 0.4568], ["C", "2i", 0.1012, 0.2381, 0.5691], ["C", "2i", 0.133, 0.4688, 0.3487], ["C", "2i", 0.1799, 0.4154, 0.4677], ["C", "2i", 0.2037, 0.8106, 0.1699], ["C", "2i", 0.2549, 0.3198, 0.6913], ["C", "2i", 0.2386, 0.9695, 0.0336], ["C", "2i", 0.3009, 0.1196, 0.1795], ["C", "2i", 0.3343, 0.4948, 0.59], ["C", "2i", 0.3218, 0.9458, 0.3126], ["C", "2i", 0.3727, 0.4472, 0.7023], ["C", "2i", 0.4227, 0.0831, 0.2982], ["H", "2i", 0.0112, 0.1397, 0.5635], ["H", "2i", 0.0547, 0.7757, 0.6392], ["H", "2i", 0.0884, 0.7326, 0.9534], ["H", "2i", 0.0986, 0.3911, 0.9338], ["H", "2i", 0.1374, 0.988, 0.9506], ["H", "2i", 0.2046, 0.6283, 0.2882], ["H", "2i", 0.1833, 0.1577, 0.2087], ["H", "2i", 0.2325, 0.9919, 0.3766], ["H", "2i", 0.3089, 0.5111, 0.0112], ["H", "2i", 0.3511, 0.9398, -0.0077], ["H", "2i", 0.3693, 0.2177, 0.1666], ["H", "2i", 0.4236, 0.594, 0.5966], ["H", "2i", 0.4126, 0.8911, 0.3704], ["H", "2i", 0.4926, 0.5088, 0.7973], ["H", "2i", 0.4699, 0.1898, 0.4045], ["H", "2i", 0.4585, 0.9518, 0.7307], ["O", "2i", -0.0033, 0.4024, 0.2417], ["O", "2i", 0.1393, 0.6788, 0.1661], ["O", "2i", 0.1869, 0.1102, 0.7869], ["O", "2i", 0.2492, 0.5932, 0.3705], ["O", "2i", 0.4906, 0.2901, 0.9012], ["N", "2i", 0.1614, 0.8311, 0.0487], ["N", "2i", 0.2349, 0.3964, 0.9664], ["S", "2i", 0.2978, 0.2671, 0.8399]], "relaxed_in": "r²SCAN+rVV10", "starting_structure": "a measured one from the Crystallography Open Database"}, "ground_state": {"method": "r²SCAN+rVV10", "program": "our DFT code", "energy_above_hull_meV_per_atom": 167, "magnetic_order": "none"}, "notes_on_the_results": {"notes": ["The basins leave out 3% of the cell, where the density is under 0.001 electrons per bohr³.", "The remaining notes are on the crystal's structure and ground state.", "Its volume ends 6% smaller than in the measured structure from which it began. The calculation leaves out thermal and zero-point expansion."]}, "run_times": {"this_property": ["Our DFT code, r²SCAN+rVV10 single point with Bader charges (72 atoms, 80 k-points): 58 s on 16 vCPUs (AMD EPYC)."]}}